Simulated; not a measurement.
{"formula": "CaCd3O4", "space_group": "Cmmm", "property": "band gap", "method": {"name": "HSE06, without phonons or spin–orbit coupling, but for the values that name the coupling", "program": "dft", "known_error": "In our tests on 31 oxides and halides of Zn, Cd, Ga, In, Ge, Sn or Sb, HSE06's gap was nearly always narrower than the measured one, by 0.55 eV on average."}, "notes": ["Coordinates of k are in the reciprocal axes of the conventional cell."], "values": {"band_gap_eV": 1.59, "gap_type": "direct", "valence_top_at": "Γ", "conduction_bottom_at": "Γ", "least_direct_gap_eV": 1.59, "band_gap_with_spin_orbit_eV": 1.59}, "structure": {"cell": {"a": 6.651, "b": 9.436, "c": 3.358}, "sites": [["Ca", "2a", 0, 0, 0], ["Cd", "2b", 0.5, 0, 0], ["Cd", "4f", 0.25, 0.25, 0.5], ["O", "4h", 0.2487, 0, 0.5], ["O", "4i", 0, 0.2508, 0]], "relaxed_in": "r²SCAN", "starting_structure": "a calculated one from the Materials Project"}, "ground_state": {"method": "r²SCAN", "program": "dft", "energy_above_hull_meV_per_atom": 3, "band_gap_eV": 0.79, "magnetic_order": "none"}, "notes_on_the_results": {"notes": ["The valence bands are as high at the zone-boundary point k = (0, 1, 0.5), to within 0.01 eV.", "Spin–orbit coupling doesn't change the gap in r²SCAN on this structure, and so is taken not to change HSE06's."]}, "run_times": {"this_property": ["HSE06 single point (8 atoms, 128 k-points): 7 s on 16 vCPUs (AMD EPYC).", "r²SCAN+SOC single point with band energies (8 atoms, 128 k-points, with a search for the band edges over many further k-points): 8 s on 16 vCPUs (AMD EPYC).", "Together these used 4.0 vCPU-minutes.", "Of these, the runs added for a study of the band edges with spin–orbit coupling (methods run: r²SCAN+SOC) used 2.1 vCPU-minutes.", "A calculation may also rest on runs that weren't added for it."]}}